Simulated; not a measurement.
{"material": "HfS₂ on PdSe₂", "family": "stacked monolayers of transition-metal dichalcogenides", "design": {"first": "PdSe2", "second": "HfS2"}, "what": "The band offsets of one monolayer on another. The barrier for an electron is the second sheet's conduction edge less the first's, and for a hole the first's valence edge less the second's. Where a sheet's two faces are of different elements, the one named last faces the other sheet. A polar sheet's free structure may be given either way up. No sheet's stability was tested. Structures are Cartesian, in Å.", "method": "Each free sheet is relaxed in r²SCAN+rVV10 within its structure type, after a rough relaxation in PBEsol. Its band edges against the vacuum are HSE06's, with r²SCAN's shift by spin–orbit coupling. A slightly strained common cell, relaxed in r²SCAN+rVV10, adds the dipole that joining makes. It stands for a twisted or incommensurate stack, on which the spacing and binding depend. The sheets' mixing of states and screening of each other are left out, as are excitons, and an alloy is one ordered cell. All is in VASP, without spin polarisation.", "check_against_measurements": {"summary": "Five measured barriers for electrons, all between dichalcogenides of Mo, W or Pt, were missed by 0.07 eV on average, and the difference between two that share a sheet by 0.13 eV, against 0.29 for predicting no change. Three are differences of excitons' energies that neglect their binding, so are probably too small (Baranowski 2017, Catanzaro 2023, Zhao 2024), one is converted from a valence offset (Li 2021, with Goryca 2019's gaps), and the only one from tunnelling spectra was missed by 0.26 eV (Zhang 2025). No polar sheet, no sheet of Zr, Hf or Pd, and no gap or binding energy was checked.", "properties": {"barrier for electrons": {"bar": "missed, with only five measured junctions and four independent changes, where it asks for six of each (their error in a change was 0.13 eV, against 0.29 for predicting none)", "least_change_taken_as_resolved": "0.3 eV"}}, "failed": {"barrier for holes": "an error in a change of 1.12 eV, against a bar of 0.35 and 1.07 for predicting no change, mostly through three doubtful measurements among nine"}}, "first": {"name": "PdSe2", "formula": "PdSe2", "structure_type": "pentagons, like PdSe₂", "edges_against_the_facing_vacuum_eV": {"r2SCAN": {"valence": -5.602, "conduction": -3.962}, "HSE06": {"valence": -6.01, "conduction": -3.734}, "HSE06_with_spin_orbit_shift": {"valence": -6.001, "conduction": -3.749}}, "edges_in_this_cell's_zone": ["0.42 Å⁻¹ from Γ", "0.58 Å⁻¹ from Γ"], "gap_eV": 2.252, "least_direct_gap_eV": 2.351, "vacuum_rise_from_far_to_facing_side_eV": 0.0, "before_relaxing": {"symbols": ["Pd", "Pd", "Se", "Se", "Se", "Se"], "cell": [[5.7498, 0.0, 0.0], [0.0, 5.8793, 0.0], [0.0, 0.0, 15.3986]], "positions": [[0.0, 0.0, 7.6993], [2.8749, 2.93965, 7.6993], [2.242422, -0.67612, 7.0], [-2.242422, 0.67612, 8.3986], [0.632478, 2.26353, 7.0], [-0.632478, -2.26353, 8.3986]]}, "relaxed": {"symbols": ["Pd", "Pd", "Se", "Se", "Se", "Se"], "cell": [[5.646176, 0.0, 0.0], [0.0, 5.847984, 0.0], [0.0, 0.0, 15.520992]], "positions": [[0.0, 0.0, 7.760496], [2.823088, 2.923992, 7.760496], [2.21653, 5.15414, 7.0], [3.429645, 0.693845, 8.520992], [0.606557, 2.230148, 7.0], [5.039618, 3.617837, 8.520992]]}}, "second": {"name": "HfS2", "formula": "HfS2", "structure_type": "octahedra, like CdI₂", "edges_against_the_facing_vacuum_eV": {"r2SCAN": {"valence": -6.692, "conduction": -5.065}, "HSE06": {"valence": -6.999, "conduction": -4.911}, "HSE06_with_spin_orbit_shift": {"valence": -6.925, "conduction": -4.918}}, "edges_in_this_cell's_zone": ["Γ", "M"], "gap_eV": 2.007, "least_direct_gap_eV": 2.883, "vacuum_rise_from_far_to_facing_side_eV": 0.0, "before_relaxing": {"symbols": ["S", "Hf", "S"], "cell": [[3.6465, 0.0, 0.0], [-1.82325, 3.157962, 0.0], [0.0, 0.0, 16.877623]], "positions": [[-0.0, 2.105308, 7.0], [0.0, 0.0, 8.438812], [1.82325, 1.052654, 9.877623]]}, "relaxed": {"symbols": ["S", "Hf", "S"], "cell": [[3.628752, 0.0, 0.0], [-1.814376, 3.142591, 0.0], [0.0, 0.0, 16.875097]], "positions": [[-0.0, 2.095061, 7.0], [-0.0, 0.0, 8.437548], [1.814376, 1.04753, 9.875097]]}}, "alignment": "type II, with electrons in HfS₂ and holes in PdSe₂, 1.17 eV apart", "barriers_from_first_into_second_eV": {"electron": -1.081, "hole": 0.835}, "stack": {"principal_strains": [[0.0151, 0.003], [-0.003, -0.0144]], "spacing_A": 3.242, "rigid_binding_meV_per_A2": 14.1, "rise_of_second_sheet_by_the_dipole_eV": 0.088, "before_relaxing": {"symbols": ["Pd", "Pd", "Se", "Se", "Se", "Se", "Pd", "Pd", "Se", "Se", "Se", "Se", "Pd", "Pd", "Se", "Se", "Se", "Se", "Pd", "Pd", "Se", "Se", "Se", "Se", "Pd", "Pd", "Se", "Se", "Se", "Se", "S", "Hf", "S", "S", "Hf", "S", "S", "Hf", "S", "S", "Hf", "S", "S", "Hf", "S", "S", "Hf", "S", "S", "Hf", "S", "S", "Hf", "S", "S", "Hf", "S", "S", "Hf", "S", "S", "Hf", "S", "S", "Hf", "S", "S", "Hf", "S", "S", "Hf", "S", "S", "Hf", "S"], "cell": [[12.901512, 0.0, 0.0], [0.434954, 13.028402, 0.0], [0.0, 0.0, 21.735089]], "positions": [[10.582182, 7.817041, 7.760496], [6.668233, 6.514201, 7.760496], [6.162927, 4.246908, 7.0], [7.17354, 8.781493, 8.520992], [8.986779, 6.109594, 7.0], [4.349688, 6.918806, 8.520992], [7.827898, 2.60568, 7.760496], [3.913949, 1.30284, 7.760496], [3.843596, 12.063949, 7.0], [4.419256, 3.570132, 8.520992], [6.232495, 0.898234, 7.0], [1.595404, 1.707445, 8.520992], [5.508568, 10.422722, 7.760496], [1.594619, 9.119881, 7.760496], [1.089312, 6.852588, 7.0], [2.099926, 11.387173, 8.520992], [3.913165, 8.715275, 7.0], [12.177586, 9.524487, 8.520992], [2.754284, 5.211361, 7.760496], [11.741847, 3.908521, 7.760496], [11.236541, 1.641228, 7.0], [12.247154, 6.175812, 8.520992], [1.158881, 3.503914, 7.0], [9.423302, 4.313126, 8.520992], [0.0, 0.0, 7.760496], [9.422517, 11.725562, 7.760496], [8.917211, 9.458269, 7.0], [9.49287, 0.964451, 8.520992], [11.741063, 11.320955, 7.0], [7.103972, 12.130167, 8.520992], [11.188548, 8.276561, 14.735089], [12.670378, 9.724161, 13.297541], [10.682807, 10.303202, 11.859992], [10.212459, 4.80232, 14.735089], [11.694289, 6.249921, 13.297541], [9.706719, 6.828961, 11.859992], [9.236371, 1.32808, 14.735089], [10.718201, 2.77568, 13.297541], [8.73063, 3.354721, 11.859992], [8.695236, 10.882241, 14.735089], [10.177066, 12.329842, 13.297541], [8.189496, 12.908882, 11.859992], [7.719148, 7.408001, 14.735089], [9.200977, 8.855601, 13.297541], [7.213407, 9.434642, 11.859992], [6.743059, 3.93376, 14.735089], [8.224889, 5.381361, 13.297541], [6.237319, 5.960401, 11.859992], [5.766971, 0.45952, 14.735089], [7.2488, 1.90712, 13.297541], [5.26123, 2.486161, 11.859992], [5.225836, 10.013681, 14.735089], [6.707666, 11.461282, 13.297541], [4.720095, 12.040322, 11.859992], [4.249747, 6.539441, 14.735089], [5.731577, 7.987041, 13.297541], [3.744007, 8.566081, 11.859992], [3.273659, 3.0652, 14.735089], [4.755489, 4.512801, 13.297541], [2.767918, 5.091841, 11.859992], [2.732524, 12.619362, 14.735089], [3.7794, 1.03856, 13.297541], [1.79183, 1.6176, 11.859992], [1.756436, 9.145121, 14.735089], [3.238266, 10.592722, 13.297541], [1.250695, 11.171762, 11.859992], [0.780347, 5.670881, 14.735089], [2.262177, 7.118481, 13.297541], [13.176119, 7.697521, 11.859992], [12.705771, 2.19664, 14.735089], [1.286089, 3.644241, 13.297541], [12.20003, 4.223281, 11.859992], [12.164636, 11.750801, 14.735089], [0.31, 0.17, 13.297541], [11.223942, 0.74904, 11.859992]]}, "relaxed": {"symbols": ["Pd", "Pd", "Se", "Se", "Se", "Se", "Pd", "Pd", "Se", "Se", "Se", "Se", "Pd", "Pd", "Se", "Se", "Se", "Se", "Pd", "Pd", "Se", "Se", "Se", "Se", "Pd", "Pd", "Se", "Se", "Se", "Se", "S", "Hf", "S", "S", "Hf", "S", "S", "Hf", "S", "S", "Hf", "S", "S", "Hf", "S", "S", "Hf", "S", "S", "Hf", "S", "S", "Hf", "S", "S", "Hf", "S", "S", "Hf", "S", "S", "Hf", "S", "S", "Hf", "S", "S", "Hf", "S", "S", "Hf", "S", "S", "Hf", "S"], "cell": [[12.901512, 0.0, 0.0], [0.434954, 13.028402, 0.0], [0.0, 0.0, 21.639841]], "positions": [[10.580739, 7.817859, 7.769111], [6.671502, 6.505226, 7.761404], [6.176698, 4.24459, 7.014374], [7.16675, 8.774029, 8.466181], [8.977945, 6.130407, 7.013306], [4.361829, 6.897996, 8.488297], [7.823414, 2.605703, 7.768432], [3.916408, 1.300759, 7.763235], [3.861629, 12.066026, 7.003925], [4.40617, 3.575799, 8.485532], [6.220365, 0.918009, 7.021174], [1.601023, 1.699356, 8.458433], [5.50382, 10.419616, 7.761247], [1.598904, 9.11772, 7.770895], [1.099094, 6.856412, 7.018377], [2.104524, 11.393072, 8.48872], [3.899868, 8.729894, 7.0257], [12.194118, 9.507639, 8.493076], [2.747233, 5.212157, 7.762311], [11.743162, 3.904282, 7.764514], [11.244867, 1.638889, 7.022513], [12.237112, 6.173787, 8.492532], [1.142777, 3.531256, 7.0], [9.434443, 4.306455, 8.486087], [-0.004511, -0.001978, 7.766976], [9.421908, 11.721268, 7.769998], [8.938366, 9.459757, 7.005897], [9.476435, 0.964665, 8.499992], [11.728479, 11.337135, 7.027764], [7.107161, 12.109707, 8.481387], [11.188672, 8.268242, 14.628307], [12.667555, 9.725653, 13.182491], [10.675037, 10.310664, 11.723403], [10.213254, 4.798898, 14.623018], [11.692988, 6.248987, 13.171127], [9.70639, 6.832554, 11.71023], [9.240017, 1.32256, 14.637295], [10.718659, 2.770878, 13.178594], [8.728321, 3.353967, 11.732197], [8.698792, 10.878865, 14.630996], [10.181706, 12.331428, 13.181935], [8.194551, 12.917491, 11.731646], [7.719079, 7.3987, 14.624732], [9.20215, 8.858623, 13.177838], [7.208793, 9.446691, 11.745471], [6.744498, 3.932046, 14.629125], [8.22494, 5.382589, 13.173227], [6.23553, 5.968884, 11.712306], [5.768711, 0.45163, 14.636887], [7.250249, 1.905073, 13.183484], [5.263765, 2.483545, 11.732078], [5.222014, 10.008406, 14.632243], [6.706726, 11.465, 13.184717], [4.719201, 12.042134, 11.715173], [4.249604, 6.533559, 14.629014], [5.728565, 7.988386, 13.178988], [3.742171, 8.577759, 11.720558], [3.278421, 3.065061, 14.626174], [4.7563, 4.512301, 13.17427], [2.76466, 5.096591, 11.712839], [2.735667, 12.607407, 14.633317], [3.782655, 1.034666, 13.181324], [1.790741, 1.616697, 11.749488], [1.756626, 9.13726, 14.631606], [3.239878, 10.593807, 13.180937], [1.241552, 11.175744, 11.735961], [0.781866, 5.668339, 14.623938], [2.263426, 7.122819, 13.171255], [0.274, 7.708197, 11.720904], [12.703727, 2.193233, 14.63191], [1.285203, 3.645825, 13.179493], [12.198818, 4.221577, 11.717231], [12.16493, 11.743707, 14.639841], [0.309193, 0.169209, 13.186996], [11.227676, 0.753509, 11.724055]]}}, "run_times": ["r²SCAN+rVV10 relaxation of a free sheet in VASP, on 6×6 k-points (6 atoms): 1,271 s on 16 vCPUs (Intel Xeon).", "r²SCAN and HSE06 bands of a free sheet in VASP, on 8×8 k-points (6 atoms): 266 s on 16 vCPUs (AMD EPYC).", "r²SCAN bands of a free sheet with spin–orbit coupling in VASP, on 16×16 k-points (6 atoms): 505 s on 16 vCPUs (AMD EPYC).", "r²SCAN+rVV10 relaxation of a free sheet in VASP, on 9×9 k-points (3 atoms): 265 s on 16 vCPUs (Intel Xeon).", "r²SCAN and HSE06 bands of a free sheet in VASP, on 18×18 k-points (3 atoms): 206 s on 16 vCPUs (Intel Xeon).", "r²SCAN bands of a free sheet with spin–orbit coupling in VASP, on 36×36 k-points (3 atoms): 525 s on 16 vCPUs (AMD EPYC).", "r²SCAN+rVV10 search for the stack's spacing in VASP, on 2×2 k-points (75 atoms): 2,193 s on 60 vCPUs (AMD EPYC).", "r²SCAN+rVV10 relaxation of the stack in VASP, on 2×2 k-points (75 atoms): 1,765 s on 60 vCPUs (AMD EPYC).", "r²SCAN+rVV10 energy and dipole of the stack in VASP, on 2×2 k-points (75 atoms): 1,535 s on 60 vCPUs (Intel Xeon).", "r²SCAN+rVV10 energy and dipole of the stack's lower sheet in VASP, on 2×2 k-points (30 atoms): 427 s on 60 vCPUs (AMD EPYC).", "r²SCAN+rVV10 energy and dipole of the stack's upper sheet in VASP, on 2×2 k-points (45 atoms): 544 s on 60 vCPUs (AMD EPYC)."]}